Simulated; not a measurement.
{"title": "The residual resistivity of PtSi (MnP type) with a long-range order of 0.76", "composition, at.%": {"Si": 50.0, "Pt": 50.0}, "the perfect crystal": "PtSi (MnP type), Pnma (62)", "series": ["The residual resistivity of PtSi (MnP type) as it loses its order", "The residual resistivity of silicides with a long-range order of about 0.75"], "method": "The Kubo–Greenwood formula, summed by our own script on the levels and velocities of plane-wave PAW DFT in VASP 6.6.1, in r²SCAN, PBEsol and LDA, all on structures that PBEsol relaxed at 400 eV on 2×2×2 k-points. Each method has one self-consistent run on each cell, on 8 other inequivalent k-points, at 400 eV, with a Gaussian smearing of 0.1 eV and the PBE PAW datasets Si and Pt. The runs have no spin, and no moments were tried. A periodic cell conducts perfectly by itself, so each one's conductivity, as a mean over directions, was summed with an added scattering rate η of 0.1 to 0.5 eV (a Lorentzian's half width), and fitted to 1/(ρ + aη) + cη. The result is the cells' mean ρ, and the extrapolation is our own. The atoms are at rest, so it leaves out phonons, as well as grain boundaries, surfaces, spin–orbit coupling and localisation beyond the cell.", "structures found by": "Three supercells of different shapes each had 100 Si and 100 Pt sites. In each, 12 random atoms of each element swapped places. The long-range order is 1 less the shares of each element's sites that hold the other, so that 0 is random. Each cell was shaken and relaxed on the learned potential PET-MAD, and PBEsol then relaxed its atoms and its cell. The disorder is frozen in, and wasn't annealed. We didn't calculate whether the crystal would hold so much, or would hold it in this form, so a real film may instead have other defects, clusters or a second phase.", "our tests": "We compared about 680 of our results with about 3 defects for each 100 sites, in PBEsol, with the dilute limit by another method and program, which they needn't match exactly. In hosts with ample carriers, about 530 defects with no spin gave a median of 0.99 times that limit, with four fifths between 0.78 and 1.22 times, and all between 0.3 and 2.5. Another 70 weak scatterers, whose limit is under 5 µΩ·cm, gave 0.8 to 2.3 times, and 34 that were run with spin 0.2 to 1.9. In semimetals and other hosts with few carriers, 46 gave 0.1 to 3.3 times. That leaves out the cases that we call unresolved and ten whose guests lay in another place, and no larger amount was compared. The functionals share these errors, so their spread is no bound on them.", "lab check": "This method narrowly passed its lab check on crystals. r²SCAN (or PBEsol, for three with moments) was off by a factor of 1.32 on average, where our limit for passing is 1.35, against the measured residual resistivities of 21 crystals with 2 to 26% of vacancies or solutes. It gave 0.6 to 1.3 times the measured value, but 3.5 times for one nitride whose perfect crystal is unstable. It put in the right order all ten pairs that differ only in amount, and whose measured values differ by over 20%. None had interstitials or exchanged atoms, and none was of NiAl, TiN, Ru, Mo, Rh or Ir.", "doubts": ["Some of these results are doubtful; see the notes after them."], "results": {"r²SCAN": {"the residual resistivity, in µΩ·cm": 213, "the same from each cell alone, µΩ·cm": [211, 206, 221], "the same from η of 0.2 to 0.6 eV, µΩ·cm": 213, "the same for the perfect crystal, which should give zero, µΩ·cm": 2.2, "states at the Fermi level, per eV and atom": 0.25, "the perfect crystal's states there": 0.27, "energy over the perfect crystal, eV per atom": 0.168}, "PBEsol": {"the residual resistivity, in µΩ·cm": 204, "the same from each cell alone, µΩ·cm": [202, 198, 212], "the same from η of 0.2 to 0.6 eV, µΩ·cm": 205, "the same for the perfect crystal, which should give zero, µΩ·cm": 2.8, "states at the Fermi level, per eV and atom": 0.27, "the perfect crystal's states there": 0.29, "energy over the perfect crystal, eV per atom": 0.165}, "LDA": {"the residual resistivity, in µΩ·cm": 202, "the same from each cell alone, µΩ·cm": [201, 196, 210], "the same from η of 0.2 to 0.6 eV, µΩ·cm": 203, "the same for the perfect crystal, which should give zero, µΩ·cm": 2.9, "states at the Fermi level, per eV and atom": 0.27, "the perfect crystal's states there": 0.28, "energy over the perfect crystal, eV per atom": 0.167}}, "the methods' range, as % of their mean": 5, "each element's rough share of the states at the Fermi level within the atoms' spheres, in r²SCAN, %": {"Si": 22, "Pt": 78}, "the relaxed cells, in PBEsol": {"density, g/cm³": 12.2, "the perfect crystal's density, g/cm³": 12.4, "swelling over the perfect crystal with as many sites, % by volume (unsure by 0.5 points or more)": 1.6, "the largest principal strain of any cell against the perfect crystal, at equal volumes, % (unsure by up to 2 points)": 4.2, "rms move of the atoms from their sites, Å": 0.38, "shortest and typical distance from an atom of the first element to the nearest of the second, Å": {"Pt–Pt": [2.6, 2.8], "Pt–Si": [2.27, 2.39], "Si–Si": [2.26, 2.69]}}, "the first cell": {"vectors, Å": [[5.543, 3.488, -12.057], [11.224, 6.953, 6.087], [5.846, -14.308, 0.037]], "atoms, Å": [["Si", 12.46, -10.05, -8.63], ["Si", 10.19, 6.04, -9.51], ["Si", 7.75, -11.54, 0.41], ["Si", 11.7, -8.25, -7.22], ["Si", 12.41, -6.38, -8.56], ["Si", 10.51, -8.29, 2.44], ["Si", 15.17, -6.43, -6.64], ["Si", 7.59, -8.02, 0.5], ["Si", 11.72, -10.13, 1.29], ["Si", 12.32, -2.89, -8.54], ["Si", 10.42, -4.65, 2.66], ["Si", 15.18, -2.9, -6.5], ["Si", 7.69, -4.41, 0.47], ["Si", 6.68, -2.74, -2.49], ["Si", 10.26, -1.02, -3.43], ["Si", 7.79, -1.09, -5.45], ["Si", 12.2, 0.58, -8.53], ["Si", 10.28, -1.02, 2.67], ["Si", 15.06, 0.67, -6.44], ["Si", 7.49, -1.1, 0.48], ["Si", 11.29, -2.81, 1.53], ["Si", 6.46, 0.78, -2.67], ["Si", 10.33, 2.51, -3.19], ["Si", 9.68, 0.33, -0.23], ["Si", 12.09, 4.17, -8.47], ["Si", 10.13, 2.64, 2.83], ["Si", 14.97, 4.23, -6.38], ["Si", 7.86, 2.52, 0.49], ["Si", 12.3, -9.98, -2.4], ["Si", 10.56, 5.93, -3.26], ["Si", 13.72, -9.09, -5.48], ["Si", 11.57, -8.27, -0.78], ["Si", 17.93, -6.5, -8.35], ["Si", 10.2, 6.2, 2.53], ["Si", 14.66, 7.78, -6.48], ["Si", 13.69, -8.38, 0.3], ["Si", 12.18, -6.53, -2.47], ["Si", 16.05, -4.7, -3.38], ["Si", 15.28, -6.24, -0.4], ["Si", 13.21, -4.92, -5.56], ["Si", 14.08, -6.97, -4.48], ["Si", 12.39, -6.35, 3.52], ["Si", 15.98, -4.5, 2.59], ["Si", 20.74, -2.83, -6.44], ["Si", 13.12, -4.72, 0.51], ["Si", 12.47, -3.05, -2.62], ["Si", 15.67, -1.2, -3.37], ["Si", 14.92, -2.72, -0.37], ["Si", 13.15, -1.2, -5.47], ["Si", 11.69, -1.28, -1.38], ["Si", 12.67, -2.63, 4.09], ["Si", 16.01, -0.9, 2.72], ["Si", 15.28, -2.76, 5.68], ["Si", 13.06, -0.65, 0.85], ["Si", 12.26, 0.77, -2.47], ["Si", 15.93, 2.37, -3.45], ["Si", 15.13, 1.07, 0.0], ["Si", 12.99, 2.45, -5.44], ["Si", 11.99, 1.04, 3.95], ["Si", 3.87, -6.66, -0.38], ["Si", 12.89, 3.83, -0.19], ["Si", 13.74, 1.5, 1.97], ["Si", 15.89, 5.74, -3.12], ["Si", 12.8, 5.76, -5.47], ["Si", 12.09, 4.51, 3.71], ["Si", 4.1, -1.27, -4.23], ["Si", 3.96, -2.82, -0.6], ["Si", 15.78, 9.68, -3.73], ["Si", 3.73, 0.64, -6.35], ["Si", 18.68, -4.73, -5.44], ["Si", 16.35, 7.59, -4.67], ["Si", 13.62, 7.54, -4.18], ["Si", 19.83, -4.64, -2.13], ["Si", 7.0, -13.13, -2.74], ["Si", 3.99, 0.84, -0.59], ["Si", 17.88, -2.87, -2.54], ["Si", 10.4, -8.15, -9.33], ["Si", 9.39, -10.09, -6.33], ["Si", 18.75, -1.05, -5.4], ["Si", 6.76, -9.78, -2.56], ["Si", 10.33, -8.17, -3.34], ["Si", 9.69, -9.74, -0.42], ["Si", 7.59, -8.26, -5.5], ["Si", 17.91, 0.54, -2.53], ["Si", 10.39, -4.65, -9.49], ["Si", 9.49, -6.37, -6.46], ["Si", 6.64, -6.09, -2.61], ["Si", 10.38, -4.63, -3.47], ["Si", 9.51, -6.25, -0.46], ["Si", 7.47, -4.58, -5.51], ["Si", 6.79, -3.01, -8.72], ["Si", 10.13, -1.11, -9.41], ["Si", 9.59, -2.75, -6.45], ["Si", 7.51, -1.24, -11.43], ["Si", 8.65, -0.37, -7.67], ["Si", 6.18, 0.73, -8.52], ["Si", 10.23, 2.4, -9.4], ["Si", 9.16, 1.55, -6.28], ["Si", 1.8, -0.63, 0.23], ["Si", 7.67, 0.94, -10.54], ["Pt", 9.23, 3.93, -6.87], ["Pt", 5.63, 0.65, 1.32], ["Pt", 8.38, 4.49, -10.37], ["Pt", 14.11, -8.09, -8.0], ["Pt", 11.41, -4.72, -7.15], ["Pt", 8.61, -9.75, 1.79], ["Pt", 14.22, -4.55, -7.97], ["Pt", 11.33, -6.41, 1.17], ["Pt", 11.35, -1.2, -7.17], ["Pt", 8.57, -6.2, 1.86], ["Pt", 14.16, -1.11, -7.79], ["Pt", 9.96, -2.42, -0.34], ["Pt", 11.4, -2.82, -4.82], ["Pt", 5.67, -0.96, -1.08], ["Pt", 8.7, -2.91, -4.09], ["Pt", 8.33, -0.92, -1.89], ["Pt", 11.32, 2.28, -7.17], ["Pt", 8.39, -2.74, 1.96], ["Pt", 14.0, 2.44, -7.76], ["Pt", 7.19, 2.78, -5.37], ["Pt", 11.28, 0.76, -4.76], ["Pt", 5.81, 2.62, -0.73], ["Pt", 8.54, 0.69, -4.16], ["Pt", 8.43, 1.9, -1.73], ["Pt", 11.3, 0.93, 1.64], ["Pt", 11.07, 6.0, -7.19], ["Pt", 8.42, 0.66, 1.93], ["Pt", 13.85, 5.88, -7.75], ["Pt", 9.25, 4.25, -0.64], ["Pt", 11.07, 4.17, -4.92], ["Pt", 8.62, 4.26, -3.4], ["Pt", 14.27, -7.58, -2.13], ["Pt", 11.06, 4.28, 1.44], ["Pt", 16.97, -4.63, -7.15], ["Pt", 8.28, 4.31, 2.06], ["Pt", 14.25, -8.14, 4.29], ["Pt", 16.72, -6.55, -4.82], ["Pt", 11.35, -4.7, -1.17], ["Pt", 14.07, -4.67, -1.81], ["Pt", 16.94, -6.25, 1.33], ["Pt", 16.97, -1.13, -7.11], ["Pt", 14.13, -6.51, 1.84], ["Pt", 14.24, -4.56, 4.23], ["Pt", 16.99, -2.82, -4.81], ["Pt", 14.25, -3.17, -4.26], ["Pt", 14.12, -0.7, -1.4], ["Pt", 16.78, -2.64, 1.36], ["Pt", 16.66, 2.55, -7.1], ["Pt", 13.75, -2.81, 1.83], ["Pt", 13.87, -0.5, 3.52], ["Pt", 16.81, 0.5, -4.76], ["Pt", 11.19, 2.13, -0.87], ["Pt", 14.04, 0.59, -4.15], ["Pt", 14.12, 2.23, -1.84], ["Pt", 4.74, -4.68, -3.56], ["Pt", 5.93, -6.55, -5.04], ["Pt", 11.16, 2.88, 5.26], ["Pt", 2.93, -4.79, -1.54], ["Pt", 12.03, 4.22, -2.37], ["Pt", 15.2, 4.42, -0.34], ["Pt", 16.84, 4.24, -4.77], ["Pt", 10.92, 6.32, -0.93], ["Pt", 14.07, 4.1, -4.15], ["Pt", 13.96, 6.19, -2.0], ["Pt", 13.05, 6.17, 0.64], ["Pt", 6.09, -2.63, -4.8], ["Pt", 11.26, 6.56, 4.71], ["Pt", 13.75, 3.88, 2.17], ["Pt", 2.98, -1.02, -1.86], ["Pt", 18.05, -6.12, -2.39], ["Pt", 16.69, -4.23, -0.99], ["Pt", 5.24, 2.68, -3.53], ["Pt", 19.1, -5.03, 0.1], ["Pt", 5.77, 0.35, -5.05], ["Pt", 5.89, -11.57, -1.2], ["Pt", 3.18, 0.97, -3.88], ["Pt", 8.86, -11.58, -1.72], ["Pt", 11.4, -9.76, -10.93], ["Pt", 16.9, -1.21, -1.22], ["Pt", 19.77, -2.96, -4.1], ["Pt", 8.53, -8.23, -7.76], ["Pt", 11.34, -9.37, -5.14], ["Pt", 5.77, -7.99, -1.16], ["Pt", 8.65, -9.85, -4.05], ["Pt", 8.52, -8.03, -1.78], ["Pt", 18.95, 2.07, -5.88], ["Pt", 11.39, -6.45, -10.85], ["Pt", 17.03, 2.31, -1.18], ["Pt", 8.67, -6.46, -9.96], ["Pt", 8.62, -4.51, -7.77], ["Pt", 11.34, -6.45, -4.82], ["Pt", 5.84, -4.44, -1.01], ["Pt", 8.57, -6.31, -4.16], ["Pt", 8.55, -4.52, -1.81], ["Pt", 5.84, -6.34, 1.23], ["Pt", 6.28, -1.22, -7.33], ["Pt", 8.68, -2.92, -10.11], ["Pt", 5.51, -2.84, 1.29], ["Pt", 5.22, 2.59, -7.47], ["Pt", 8.04, 2.2, -8.53]]}, "notes_on_the_results": {"doubts": ["Even with no defects, the shaken crystal's atoms ended 0.10 Å (rms) from the sites that another functional gave, so the host is unstable, or its structure depends on the functional. Its own distortion is in these values and in the perfect crystal's.", "In our other runs, in r²SCAN, this crystal distorted throughout a point defect's cell, so part of the value may come from the host's own distortion.", "In the relaxation up to 12% of a cell's atoms on sites moved by over 0.6 Å, so the lattice has partly rebuilt itself, and the name says only how it began.", "A cell changed its shape by 4%, which a film's surroundings might not allow."]}, "run_times": ["relaxations with the learned potential PET-MAD, and not DFT, 4 runs (200 atoms): 63 to 924 s each on 4 vCPUs (AMD EPYC, Intel Xeon).", "PBEsol relaxation, in VASP, 8 runs (200 atoms): 1,197 to 4,414 s each on 32 vCPUs (AMD EPYC, Intel Xeon).", "r²SCAN single point with optical matrix elements, in VASP, 6 runs (200 atoms): 1,294 to 2,318 s each on 32 vCPUs (AMD EPYC, Intel Xeon).", "PBEsol single point with optical matrix elements, in VASP, 6 runs (200 atoms): 803 to 2,944 s each on 32 vCPUs (AMD EPYC, Intel Xeon).", "LDA single point with optical matrix elements, in VASP, 6 runs (200 atoms): 789 to 2,371 s each on 32 vCPUs (AMD EPYC, Intel Xeon)."]}